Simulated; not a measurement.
{"formula": "TiFe3", "space_group": "Fm-3m", "property": "relaxed structure and formation energy", "method": {"name": "r²SCAN", "program": "dft", "known_error": "On magnetic metals in our tests, it missed measured formation enthalpies by 0.08 eV per atom and volumes by 2% on average. Its competing phases and elements may have used any of our builds. Put on one zero, their energies agreed within 0.13 meV per atom in nine of ten, but about one magnetic run in fifty ended in another state."}, "notes": ["A learned potential took the relaxation's first steps, and DFT finished it. No distortion of lower symmetry was looked for, except any that an order of spins or orbitals brings, so the crystal may be unstable against one.", "The hull is built from a list of measured and predicted phases of these elements, in the same method. Most of those were relaxed by a learned potential and then loosely by DFT, which in a few left the potential's cell as it was.", "In our tests the cohesive energies of 22 transition metals missed by 0.4 eV per atom on average, and a compound carries its elements' errors in proportion.", "The states at the Fermi level are averaged over about 0.1 eV.", "A label such as Fe1 counts that element's sites, in the structure's order.", "The formation energy is relative to ω-Ti (lower in r²SCAN than its usual form) and ferromagnetic bcc Fe.", "r²SCAN puts the magnetic metals Cr, Fe and Co too low in energy beside many of their compounds, so one that has been made can seem unstable, most of all where that element is among its competing phases. In our tests, the formation energies of CoSb, Co₂P, Zr₂Co, HfCo₂, FeGe, FeSi and Cr₃Si lay about 0.1 to 0.2 eV per atom above measured ones, but those of Pt's alloys with Cr or Fe (CrPt₃, FePt, FePt₃ and Fe₃Pt) lay about as far below.", "r²SCAN can give a metal moments that are too large, or that the real one lacks, and can choose the wrong order."], "values": {"formation_energy_eV_per_atom": -0.116, "energy_above_hull_meV_per_atom": 47, "cohesive_energy_eV_per_atom": 4.79, "band_gap_eV": 0.0, "states_at_fermi_level_per_eV_per_atom": 0.66, "unenhanced_sommerfeld_coefficient_mJ_per_K2_per_mol_of_atoms": 1.54, "density_g_per_cm3": 7.19, "volume_Å3_per_atom": 12.43, "magnetic_order": "ferrimagnetic", "kind_of_order_is_decided_in_this_method": true, "net_moment_μB_per_formula_unit": 5.42, "dimensions_of_bonding": 3, "is_polar": false, "nearest_neighbours_Å": {"Fe–Fe": 2.53, "Ti–Fe": 2.53}, "neighbours": {"Ti": "14 Fe (8 at 2.53 and 6 at 2.92 Å)", "Fe1": "8 Fe at 2.53 Å and 6 Ti at 2.92 Å", "Fe2": "10 Fe (4 at 2.53 and 6 at 2.92 Å) and 4 Ti at 2.53 Å"}, "lowest_mixture_of_other_formulas": [{"formula": "TiFe2", "space_group": "Fd-3m", "share_of_atoms": 0.75, "formation_energy_eV_per_atom": -0.218, "structure_is_by_analogy": true}, {"formula": "Fe", "share_of_atoms": 0.25}], "energy_above_that_mixture_meV_per_atom": 47}, "structure": {"cell": {"a": 5.837}, "sites": [["Ti", "4a", 0, 0, 0], ["Fe", "4b", 0.5, 0.5, 0.5], ["Fe", "8c", 0.25, 0.25, 0.25]], "relaxed_in": "r²SCAN", "before_relaxation": {"source": "a calculated one from the Open Quantum Materials Database", "space_group": "Fm-3m", "cell": {"a": 5.779}, "sites": [["Ti", "4a", 0, 0, 0], ["Fe", "4b", 0.5, 0.5, 0.5], ["Fe", "8c", 0.25, 0.25, 0.25]]}}, "notes_on_the_results": {"notes": ["The TiFe₂ in the mixture lies 7 meV per atom below a measured form, which is in space group P6_3/mmc (COD 1539904).", "Learned potentials relaxed some other structures of this formula and put them higher, and DFT didn't calculate them. The nearest are in space groups Pm-3m and P6_3/mmc, and are estimated to lie about 120 and 130 meV per atom higher.", "The relaxed crystal is itself among the listed phases, one from OQMD."]}, "run_times": {"relaxation_and_ground_state": ["The learned potential PET-OMat, first guess at the structure, which DFT may not use (4 atoms): 6 s on 4 vCPUs (AMD EPYC).", "r²SCAN single point, 2 runs (4 atoms, spin-polarised): 4 s (8×8×8 k-mesh, light settings) and 11 s (6×6×6 k-mesh) on 4 vCPUs.", "r²SCAN relaxation (4 atoms, 9×9×9 k-mesh, spin-polarised, 5 steps): 18 s on 4 vCPUs (Intel Xeon).", "r²SCAN relaxation, 2 runs (spin-polarised): 13 s (4 atoms, 16×16×16 k-mesh, 5 steps) and 18 s (8 atoms, 392 k-points, 10 steps) on 16 vCPUs (Intel Xeon).", "r²SCAN single point, 17 runs (light settings): from 4 s (4 atoms, 864 k-points, spin-polarised) to 27 s (8 atoms, 432 k-points, spin-polarised) on 4 vCPUs, summing to 3.4 min.", "r²SCAN single point (8 atoms, 864 k-points, spin-polarised): 17 s on 16 vCPUs (Intel Xeon).", "r²SCAN single point with band energies (4 atoms, 16×16×16 k-mesh, bands at 145 k-points, spin-polarised): 21 s on 4 vCPUs (Intel Xeon).", "Together these used 30 vCPU-minutes."]}}